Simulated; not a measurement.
{"formula": "RbNaLa2Br8", "space_group": "P2/m", "property": "spin–orbit splittings at the band edges", "method": {"name": "r²SCAN with spin–orbit coupling", "program": "dft", "known_error": "In our tests on 11 semiconductors with no atom heavier than tellurium, r²SCAN's split-off energies were typically 5% under the measured ones (in Carrier and Wei, arXiv:cond-mat/0403409), while its gaps are usually too narrow, and its spin splittings have had only one test against measurement (Sakano et al., arXiv:1205.3005)."}, "notes": ["The bands, and so the gap, were made self-consistent with spin–orbit coupling, with no atom moved.", "The crystal has an inversion, which with time reversal keeps every level twofold, so no band's spins are split.", "Coordinates of k are in the reciprocal axes of the conventional cell.", "The remaining notes are on the crystal's structure and ground state.", "The gap of a halide in r²SCAN+rVV10 is typically 25 to 35% too narrow, by our tests."], "structure": {"cell": {"a": 6.959, "b": 9.167, "c": 7.025, "beta": 93.25}, "sites": [["Rb", "1a", 0, 0, 0], ["Na", "1b", 0, 0.5, 0], ["La", "2l", 0.5, 0.2568, 0.5], ["Br", "2m", 0.2653, 0, 0.6169], ["Br", "2n", 0.2605, 0.5, 0.6445], ["Br", "4o", 0.265, 0.2779, 0.1513]], "relaxed_in": "r²SCAN+rVV10", "starting_structure": "a calculated one from the Alexandria database"}, "values": {"r²SCAN_gap_without_the_coupling_eV": 3.99, "r²SCAN_gap_with_the_coupling_eV": 3.85, "valence_top_at": "Γ", "conduction_bottom_at": "zone-boundary point k = (0.5, 0, −0.5)", "valence_spin_splitting_meV": 0, "valence_spin_splitting_coefficient_α_eV_Å": 0, "conduction_spin_splitting_meV": 0, "conduction_spin_splitting_coefficient_α_eV_Å": 0}, "ground_state": {"method": "r²SCAN+rVV10", "program": "dft", "energy_above_hull_meV_per_atom": 111, "magnetic_order": "none"}, "notes_on_the_results": {"notes": ["Without the coupling, neither edge is a threefold level that lies clear of the other bands, so no split-off energy is given."]}, "run_times": {"this_property": ["r²SCAN single point, 2 runs (12 atoms): 16 s (24 k-points) and 28 s (96 k-points) on 4 vCPUs (Intel Xeon).", "r²SCAN single point with band energies, 2 runs (12 atoms, 24 k-points): 12 s (bands at 82 k-points) and 12 s (bands at 49 k-points) on 16 vCPUs (Intel Xeon).", "r²SCAN single point with band energies (12 atoms, 24 k-points, bands at 15 k-points): 16 s on 4 vCPUs (Intel Xeon).", "r²SCAN+SOC single point with band energies (12 atoms, 24 k-points, with a search for the band edges over many further k-points): 25 s on 16 vCPUs (Intel Xeon).", "Together these used 17 vCPU-minutes."]}}